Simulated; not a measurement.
{"formula": "Cu2ZnGeSe4", "space_group": "I-42m", "property": "point defect", "of": {"defect": "Sb on Ge's site"}, "method": {"name": "r²SCAN supercell at one k-point, searched from several starting structures in PBEsol, corrected for its size, and set against HSE06's band edges, with the energies of the states that are stable or nearly so from a larger supercell of 128 atoms", "program": "VASP 6.6.1, with our DFT code for the band edges and the permittivity, and pydefect 0.10.1 for the correction", "known_error": "Twenty donors' levels were 0.15 eV from measured ones on average, but the seven deeper than 0.1 eV were 0.4 off and the worst 1.4; formation energies were 0.5 eV off for Schottky and Frenkel pairs, nearly all in halides, and a like calculation of neutral oxygen vacancies was 0.8 eV off; those tests had no larger supercell and no host whose gap r²SCAN closes."}, "notes": ["Charges from +1 to −1 were calculated, in a supercell of 48 atoms whose images lie 10.4 Å apart. There, at one mean-value k-point, away from Γ, VASP relaxed nine defect structures with PBEsol, and then, with r²SCAN, the best at each charge that the defect held. A relaxation stops, often at its first step in the second functional, once it is predicted to gain under 4 meV more in the first or 8 meV in the second, and that gain is counted. One that runs out of steps may have up to 50 meV left. The size correction (after Kumagai and Oba) uses a static permittivity of 12.8 to 13.3 by axis, from our DFT code's perturbation theory with r²SCAN. That functional gives this crystal a direct gap of only 0.09 eV, so the permittivity is a rough one, from a coarse k-mesh that avoids the points of high symmetry.", "The remaining notes are on the crystal's structure and ground state.", "Another structure of this formula, one from our own calculations in space group I-4, lies 5 meV per atom below the crystal.", "r²SCAN puts Cu's and Ag's filled d levels too high, so such a compound's gap is typically 0.6 to 1.1 eV too narrow, and can close."], "caution": "Some of these results are doubtful; see the notes after them.", "values": {"host_band_gap_eV": 0.8, "stable_charges": [1, 0], "transition_levels": [{"charges": "+1/0", "above_valence_band_eV": 0.5, "below_conduction_band_eV": 0.3}], "formation_energy_with_fermi_level_at_valence_band_top_eV": {"+1": 0.65, "0": 1.15, "-1": 2.06}, "formation_energy_with_fermi_level_in_mid_gap_eV": 1.05, "growth_for_these_energies": {"favours_the_defect": "most", "chemical_potentials_from_elements_at_0_K_eV": {"Sb": -0.03, "Ge": 0.0}, "in_equilibrium_with": ["the phases into which the crystal would decompose, in its place", "solid GeSe₂ from the Materials Project", "solid ZnSe from the Materials Project", "solid Cu₅Ge₂Se₇ (structure by analogy)", "solid GeSbSe (structure by analogy)"]}, "unpaired_electrons": {"+1": 0, "0": 1}, "capture_of_a_carrier": {"charge_before": 0, "captures": "hole", "zero_phonon_line_eV": 0.5, "relaxation_energy_eV": 0.19, "mean_phonon_energy_meV": 20, "huang_rhys_factor": 9.3, "classical_barrier_to_nonradiative_capture_eV": 0.13, "emission_peak_if_radiative_eV": 0.31, "emission_width_at_300_K_eV": 0.24}}, "structure": {"cell": {"a": 5.58, "c": 11.187}, "sites": [["Cu", "4d", 0, 0.5, 0.25], ["Zn", "2a", 0, 0, 0], ["Ge", "2b", 0, 0, 0.5], ["Se", "8i", 0.2451, 0.2451, 0.3709]], "relaxed_in": "r²SCAN", "starting_structure": "a calculated one from the Materials Project"}, "ground_state": {"method": "r²SCAN", "program": "our DFT code", "energy_above_hull_meV_per_atom": 8, "magnetic_order": "none"}, "notes_on_the_results": {"notes": ["Aligned by the mean electrostatic potential, HSE06's valence-band top lies 0.54 eV below r²SCAN's, and its conduction-band bottom 0.16 eV above r²SCAN's, whose gap is 0.10 eV with the supercell's settings. Unless it is said below, a deep level stays put while those edges move, so its depth changes by that edge's shift.", "With r²SCAN, VASP also relaxed the states that are stable or nearly so in a larger supercell, of 128 atoms whose images lie 15.8 Å apart, and corrected them likewise. That changed their energies by −0.01 eV at +1, −0.03 eV at 0 and −0.05 eV at −1. The results include those changes, while the structures, the relaxation that follows a capture and any other state's energy are the first cell's. Counting from the valence-band top, the first cell alone gave (+1/0) at 0.52 eV.", "No negative state was found to be stable in the gap (though the crossing (0/−1) lies only 0.11 eV inside the conduction band).", "At a charge of +1, it has 4 Se at 2.57 Å, where Ge had 4 Se at 2.41 Å. At a charge of 0, with one unpaired electron and 66% of the atoms' spin on four Se and one Sb, it has 4 Se at 2.68 Å, where Ge had 4 Se at 2.41 Å.", "These energies put the crystal 8 meV per atom above its competing phases of other formulas, which is within the functional's error, so it is taken as level with them, which narrows the chemical potentials' range or fixes them.", "At a charge of 0 the defect can capture a hole from the valence-band top, which frees 0.50 eV. The atoms then move, by 2.2 amu^½ Å in mass-weighted distance, and give 0.19 eV to phonons, so the emission peaks at 0.31 eV. Of that relaxation, 0.02 eV is the correction for the cell's size, mostly for the ions' polarisation beyond it. The motion and its forces are only those within the cell. By the forces that set off that motion, the phonons' mean energy is 20 meV, and so the Huang–Rhys factor is 9.3. That makes the band 0.14 eV wide at half its height in the cold, and 0.24 eV at 300 K. The two states' parabolas cross 0.13 eV up, which is the classical barrier to capture without light. Any error in HSE06's gap passes into these energies. Stiff modes rule the phonons' mean energy, so the Huang–Rhys factor is a lower bound. In our tests in GaN, this method's emission peaks were 0.15 to 0.9 eV too low.", "Not every starting structure settled in the search for a distortion that traps an electron at a charge of +1, so a lower state at a charge of 0 may have been missed.", "The level (+1/0) lies inside r²SCAN's own valence band, and would leave the gap if it moved with that edge to HSE06's. Only the nearest neighbours are listed, so longer bonds may be left out."]}, "run_times": {"this_property": ["Our DFT code, r²SCAN single point (8 atoms, 75 k-points): 7 s on 4 vCPUs (AMD EPYC).", "Our DFT code, HSE06 single point with band energies, 2 runs (8 atoms, 5×5×5 k-mesh): 74 s (bands at 2 k-points) and 80 s (bands at 3 k-points) on 16 vCPUs (AMD EPYC).", "Our DFT code, HSE06 single point (8 atoms, 5×5×5 k-mesh): 39 s on 16 vCPUs (AMD EPYC).", "Our DFT code, r²SCAN single point with band energies (8 atoms, 147 k-points, bands at 4 k-points): 9 s on 4 vCPUs (AMD EPYC).", "Our DFT code, r²SCAN DFPT permittivity and Born charges with their ground state (8 atoms, 75 k-points): 11 min on 4 vCPUs (AMD EPYC).", "Our DFT code, r²SCAN DFPT Γ-point phonons with their ground state (8 atoms, 75 k-points): 12 min on 16 vCPUs (AMD EPYC).", "pydefect, finite-size charge corrections, 12 runs: 2 to 3 s each on 4 vCPUs (AMD EPYC), summing to 27 s.", "Its runs, timed or not, include those on the perfect crystal, and any on an element, but not those behind its hull of competing phases."]}}